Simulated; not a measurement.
{"formula": "BaAg2CrS4", "space_group": "I222", "property": "dielectric response", "method": {"name": "PBEsol+U (U = 2.8 eV on Cr) perturbation theory, at 0 K", "program": "dft", "known_error": "In our tests of PBEsol on magnetic insulators, nearly all with a U, the electronic permittivity was typically 17% above the measured one (17 crystals, whose mean errors ran from 5 to 40%), and the static one typically 15% off, mostly too high, and at worst by about 43% (19, many measured at room temperature)."}, "notes": ["The remaining notes are on the crystal's structure and ground state.", "r²SCAN can choose the wrong magnetic order, or give one to a crystal that really has none."], "caution": "The crystal's structure or ground state is in some doubt; see the notes after the results.", "structure": {"cell": {"a": 6.543, "b": 7.079, "c": 8.098}, "sites": [["Ag", "4i", 0, 0, 0.3138], ["Ba", "2b", 0.5, 0, 0], ["Cr", "2d", 0, 0.5, 0], ["S", "8k", 0.1844, 0.3134, 0.1577]], "relaxed_in": "r²SCAN", "starting_structure": "a calculated one from the Open Quantum Materials Database"}, "values": {"static_permittivity": null, "electronic_permittivity": null, "ionic_permittivity": null, "refractive_index": null, "principal_refractive_indices": null, "birefringence": null, "reflectance_below_the_gap": null, "electronic_polarisability_Å3_per_formula_unit": null, "static_permittivity_tensor": null, "electronic_permittivity_tensor": null, "born_charges_e": null, "infrared_active_frequencies_cm-1": null, "permittivity_that_each_adds": null, "other_optical_frequencies_cm-1": null, "highest_polar_longitudinal_frequency_cm-1": null}, "ground_state": {"method": "r²SCAN", "program": "dft", "energy_above_hull_meV_per_atom": 73, "magnetic_order": "ferromagnetic", "kind_of_order_is_decided_in_this_method": false}, "notes_on_the_results": {"notes": ["No permittivity is given. In r²SCAN the gap is under 0.3 eV, so the crystal was relaxed again in PBEsol+U, with a U of 2.8 eV on Cr. These results are for that crystal, and the structure that is given is the one from which it began. The new cell is 6.0% smaller. In PBEsol+U the crystal has no gap, so it screens a steady field completely.", "The remaining notes are on the crystal's structure and ground state.", "The magnetic order is undecided, since the lowest states are too close to rank with confidence.", "Calculated moments can open a gap as narrow as this crystal's in one that is really a metal, as r²SCAN's do in TaSe₂, though a real gap may also be wider."]}, "run_times": {"this_property": ["r²SCAN+U single point, 9 runs (8 atoms, spin-polarised): from 11 s (3×3×3 k-mesh, light settings) to 56 s (4×4×4 k-mesh) on 4 vCPUs (Intel Xeon), summing to 4.4 min.", "r²SCAN+U search for the lowest filling of the orbitals, 2 runs (8 atoms, 16 k-points, spin-polarised, light settings): 14 to 15 s each on 4 vCPUs (Intel Xeon).", "r²SCAN+U relaxation (8 atoms, 96 k-points, spin-polarised, 5 steps): 15 s on 16 vCPUs (Intel Xeon).", "PBEsol+U single point, 9 runs (8 atoms, spin-polarised): from 8 s (3×3×3 k-mesh, light settings) to 63 s (8×8×8 k-mesh) on 4 vCPUs (Intel Xeon), summing to 2.8 min.", "PBEsol+U search for the lowest filling of the orbitals, 2 runs (8 atoms, 16 k-points, spin-polarised, light settings): 9 to 29 s each on 4 vCPUs (Intel Xeon).", "PBEsol+U relaxation (8 atoms, 6×6×6 k-mesh, spin-polarised, 7 steps): 35 s on 16 vCPUs (Intel Xeon).", "PBEsol+U single point with band energies (8 atoms, 8×8×8 k-mesh, bands at 244 k-points, spin-polarised): 18 s on 16 vCPUs (AMD EPYC).", "Together these used 52 vCPU-minutes."]}}